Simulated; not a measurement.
{"material": "ErH₂ on 4H-SiC(0001)", "family": "contacts to silicon carbide", "design": {"semiconductor": "4H-SiC", "face": "(0001)", "contact": "ErH2"}, "name": "ErH₂ on 4H-SiC(0001)", "semiconductor": "4H-SiC", "semiconductor_face": "(0001)", "contact": "ErH2", "contact_structure": "relaxed from COD 9009012", "contact_space_group": "Fm-3m", "spin": "none, so any magnetic order is left out", "terminating_element": null, "segregated_element": null, "method": "Periodic cells of alternating semiconductor and contact, each with two interfaces and its own orientation of the contact, which takes the strain. The learned potential PET-MAD chose each cell's endings and arrangement. Our DFT code then relaxed all but the semiconductor's middle in r²SCAN (PAW, 480 eV). A barrier joins r²SCAN's Fermi level to the bulk's HSE06 band edges through the electrostatic potential in that middle, with spin–orbit coupling in the valence edge. It is the named face's, and the interface energy is the mean of that face's and the opposite one's. The interface energy is against the bulk semiconductor and the strained contact, whose strain energy is the learned potential's, at the chemical potentials given, which are in the middle of any range that is left free, and against the pure element for any added atoms. That with no reservoir has each cell at the potentials that favour it least, of those that the two crystals allow. A relaxation has settled once its forces are under 0.12 eV/Å and the next step promises under 0.03 eV, or once they are under 0.35 eV/Å and two steps have gained under 0.03 eV.", "check_against_measurements": {"summary": "This method failed its comparison with measurements on such contacts. Against 8 published barriers of cleanly laid or reacted contacts on bare 6H-SiC, it was 0.39 eV off (root mean square), and 0.18 eV too high on average. Seven more, on oxygen-covered 3C-SiC, were 0.71 eV too low. Over all 15, the difference between two contacts was 0.51 eV off, which is worse than the 0.41 eV of predicting none, and had the right sign in only 12 of 23 pairs that differ by 0.2 eV or more. Most compounds, and interface energies, are unchecked. The calculated gaps are 0.11 to 0.14 eV under the measured ones in Hara's thesis (Kyoto University). So these values are this method's, and aren't known to be a real contact's.", "properties": {}}, "known_limit": "Where our DFT code holds a lanthanide's 4f shell in the core, it uses pslibrary's PAW files with an added f projector. That projector was set by agreement with VASP, so a repeat in VASP isn't wholly independent.", "notes": ["with one cell, the barrier is that of the arrangement found, and another search could give a different one", "on this polar face the barrier is rough, as the potential's slope in the semiconductor's middle is followed in a straight line to the face", "the 4f electrons of Er are held in the core, as for a trivalent atom", "every interface is clean and at 0 K; the search lets the outer 3 to 4 Å of each crystal mix, which for a reactive metal can take up most or all of the contact, as that may be only 11 Å thick", "the search is short and can miss the lowest arrangement, and the barriers have no image lowering or band bending", "the k-mesh is shifted to leave out the zone's centre, so states at a band's very edge aren't sampled; a negative barrier means that the Fermi level lies in the band, and its size is rough", "VASP supplied the band edges' small steps from the k-mesh to the true extrema, and the spin–orbit shift", "the learned potential was given Y in place of Er", "the search could add or remove outer atoms, so the element that meets the contact needn't be the one that usually ends this face"], "electron_barrier_eV": 0.93, "hole_barrier_eV": 2.2, "hse06_band_gap_eV": 3.14, "interface_energy_J_per_m2": 1.62, "interface_energy_with_no_reservoir_J_per_m2": 2.09, "values_are": "means over the cells", "cells_without_a_result": 0, "barrier_standard_error_eV": 0.27, "barrier_standard_error_is": "from the 0.27 eV by which such a contact's cells usually scatter", "chemical_potentials_against_the_elements_eV": {"Si": -0.36, "C": -0.36, "Er": -1.21, "H": -0.61}, "cells": [{"contact_face": "(100)", "contact_strains_percent": [4.5, 0.5], "area_angstrom2": 41.0, "formula": "C45H26Er15Si45", "electron_barrier_eV": 0.93, "hole_barrier_eV": 2.2, "interface_energy_J_per_m2": 1.62, "rough_electron_barrier_at_the_opposite_face_eV": 1.64, "k_mesh": [6, 4, 1], "largest_force_eV_per_angstrom": 0.064, "relaxation_settled": true, "thickest_mixed_layer_angstrom": 0.0, "contact_atoms": 41, "contact_atoms_over_3.6_angstrom_from_the_semiconductors": 27, "structure_from_the_learned_potential": {"lattice_angstrom": [[0.0, 5.327, 0.0], [-7.689, -2.664, 0.0], [3.094, 1.89, 35.68]], "species": ["Er", "Er", "Er", "H", "H", "H", "H", "H", "H", "Er", "Er", "Er", "C", "C", "C", "C", "C", "Si", "Si", "Si", "Si", "Si", "C", "C", "C", "C", "C", "Si", "Si", "Si", "Si", "Si", "C", "C", "C", "C", "C", "Si", "Si", "Si", "Si", "Si", "C", "C", "C", "C", "C", "Si", "Si", "Si", "Si", "Si", "C", "C", "C", "C", "C", "Si", "Si", "Si", "Si", "Si", "C", "C", "C", "C", "C", "Si", "Si", "Si", "Si", "Si", "C", "C", "C", "C", "C", "Si", "Si", "Si", "Si", "Si", "C", "C", "C", "C", "C", "Si", "Si", "Si", "Si", "Si", "C", "C", "C", "C", "C", "Si", "Si", "Si", "Si", "Si", "H", "H", "Er", "Er", "Er", "H", "H", "H", "H", "H", "H", "Er", "Er", "Er", "H", "H", "H", "H", "H", "H", "Er", "Er", "Er", "H", "H", "H", "H", "H", "H"], "cartesian_positions_angstrom": [[-2.559, 1.115, -14.936], [-5.139, -1.548, -14.935], [-7.693, 1.145, -14.906], [-3.839, -0.246, -13.654], [-3.859, 2.417, -13.656], [-1.321, 2.491, -13.641], [-6.377, -0.173, -13.641], [-6.389, 2.453, -13.529], [-1.308, -0.213, -13.529], [-7.691, -1.41, -12.346], [-2.689, 3.676, -12.267], [-5.002, 1.013, -12.264], [-4.595, 2.632, -10.472], [-3.102, -0.031, -10.473], [-1.501, 2.661, -10.418], [-6.195, -0.003, -10.418], [-7.693, -2.613, -10.323], [-4.647, -0.928, -9.825], [-3.05, 1.736, -9.825], [-1.51, 4.464, -9.768], [-6.187, 1.8, -9.767], [-7.693, -0.84, -9.666], [-4.617, -0.898, -7.906], [-3.075, 1.764, -7.906], [-1.547, 4.439, -7.872], [-6.145, 1.775, -7.871], [-7.691, -0.877, -7.809], [-4.608, 0.876, -7.265], [-3.083, 3.539, -7.266], [-6.141, -1.777, -7.235], [-1.55, 0.886, -7.235], [-7.69, 0.904, -7.224], [-1.542, 0.887, -5.343], [-6.148, -1.777, -5.344], [-7.69, 0.895, -5.338], [-3.078, 3.547, -5.361], [-4.612, 0.884, -5.36], [-7.69, -0.888, -4.726], [-4.611, -0.889, -4.728], [-6.147, 1.775, -4.725], [-1.543, 4.438, -4.725], [-3.079, 1.775, -4.728], [-7.69, -0.888, -2.836], [-4.614, -0.888, -2.836], [-6.152, 1.776, -2.836], [-1.538, 4.44, -2.836], [-3.076, 1.776, -2.836], [-6.152, 0.0, -2.205], [-3.076, 0.0, -2.205], [-4.614, 2.664, -2.205], [0.0, 0.0, -2.205], [-1.538, 2.664, -2.205], [-6.152, 0.0, -0.312], [-3.076, 0.0, -0.312], [-4.614, 2.664, -0.312], [0.0, 0.0, -0.312], [-1.538, 2.664, -0.312], [-7.69, -0.888, 0.312], [-4.614, -0.888, 0.312], [-6.152, 1.776, 0.312], [-1.538, 4.44, 0.312], [-3.076, 1.776, 0.312], [-7.69, -0.888, 2.199], [-4.614, -0.888, 2.199], [-6.152, 1.776, 2.199], [-1.538, 4.44, 2.199], [-3.076, 1.776, 2.199], [-1.538, 0.888, 2.83], [-6.152, -1.776, 2.83], [-7.69, 0.888, 2.83], [-3.076, 3.552, 2.83], [-4.614, 0.888, 2.83], [-1.536, 0.886, 4.734], [-6.154, -1.773, 4.732], [-7.691, 0.884, 4.733], [-3.072, 3.556, 4.734], [-4.614, 0.894, 4.732], [-7.693, -0.891, 5.357], [-4.615, -0.882, 5.336], [-6.16, 1.778, 5.342], [-1.53, 4.439, 5.352], [-3.069, 1.779, 5.34], [-6.165, 1.777, 7.238], [-4.615, -0.882, 7.234], [-0.006, 1.772, 7.267], [-3.066, 1.779, 7.243], [-1.522, 4.44, 7.262], [-4.627, 2.658, 7.812], [-6.164, 0.007, 7.857], [-3.062, -0.006, 7.832], [-1.529, 2.674, 7.886], [-7.682, 2.667, 7.919], [-4.628, 2.656, 9.705], [-6.167, 0.001, 9.758], [-3.067, -0.003, 9.747], [-7.671, 2.67, 9.85], [-1.546, 2.685, 9.833], [-4.625, -0.905, 10.219], [-3.106, 1.774, 10.215], [-6.107, 1.747, 10.471], [-7.692, -0.86, 10.495], [-1.531, 4.483, 10.504], [-4.595, -1.105, 11.757], [-3.266, 1.724, 11.794], [-7.252, 2.904, 12.953], [-1.928, 2.926, 12.991], [-4.644, 0.481, 13.141], [-5.908, -1.007, 14.198], [-3.308, 4.321, 14.179], [-5.924, 1.741, 14.311], [-0.77, 4.305, 14.276], [-3.308, 1.736, 14.275], [-0.735, 1.636, 14.273], [-4.603, 3.042, 15.577], [-2.05, 0.339, 15.568], [-7.164, 0.338, 15.583], [-0.757, 4.345, 16.862], [-5.89, -0.981, 16.87], [-3.321, 1.692, 16.865], [-3.32, 4.352, 16.866], [-0.764, 1.67, 16.863], [-5.888, 1.696, 16.871], [-4.602, 0.359, 18.163], [-2.039, 3.011, 18.162], [-7.166, 3.011, 18.165], [-0.76, 1.679, 19.462], [-5.878, 1.696, 19.47], [-3.324, 4.347, 19.471], [-3.325, 1.696, 19.47], [-0.757, 4.34, 19.463], [-5.879, -0.982, 19.473]]}, "structure_relaxed_in_r2scan": {"lattice_angstrom": [[0.0, 5.327, 0.0], [-7.689, -2.664, 0.0], [3.069, 1.906, 35.383]], "species": ["Er", "Er", "Er", "H", "H", "H", "H", "H", "H", "Er", "Er", "Er", "C", "C", "C", "C", "C", "Si", "Si", "Si", "Si", "Si", "C", "C", "C", "C", "C", "Si", "Si", "Si", "Si", "Si", "C", "C", "C", "C", "C", "Si", "Si", "Si", "Si", "Si", "C", "C", "C", "C", "C", "Si", "Si", "Si", "Si", "Si", "C", "C", "C", "C", "C", "Si", "Si", "Si", "Si", "Si", "C", "C", "C", "C", "C", "Si", "Si", "Si", "Si", "Si", "C", "C", "C", "C", "C", "Si", "Si", "Si", "Si", "Si", "C", "C", "C", "C", "C", "Si", "Si", "Si", "Si", "Si", "C", "C", "C", "C", "C", "Si", "Si", "Si", "Si", "Si", "H", "H", "Er", "Er", "Er", "H", "H", "H", "H", "H", "H", "Er", "Er", "Er", "H", "H", "H", "H", "H", "H", "Er", "Er", "Er", "H", "H", "H", "H", "H", "H"], "cartesian_positions_angstrom": [[-2.553, 1.109, -14.865], [-5.145, -1.554, -14.861], [-7.689, 1.154, -14.814], [-3.849, -0.263, -13.577], [-3.844, 2.403, -13.579], [-1.347, 2.505, -13.547], [-6.347, -0.159, -13.549], [-6.369, 2.456, -13.43], [-1.324, -0.206, -13.44], [-7.693, -1.364, -12.324], [-2.718, 3.671, -12.195], [-4.969, 1.006, -12.194], [-4.584, 2.649, -10.483], [-3.106, -0.015, -10.483], [-1.497, 2.657, -10.436], [-6.194, -0.006, -10.436], [-7.691, -2.614, -10.339], [-4.645, -0.918, -9.817], [-3.045, 1.746, -9.817], [-1.5, 4.467, -9.778], [-6.192, 1.804, -9.779], [-7.69, -0.848, -9.673], [-4.617, -0.896, -7.901], [-3.074, 1.768, -7.901], [-1.548, 4.441, -7.878], [-6.144, 1.777, -7.879], [-7.69, -0.875, -7.819], [-4.61, 0.88, -7.265], [-3.081, 3.544, -7.265], [-6.143, -1.777, -7.24], [-1.548, 0.888, -7.24], [-7.69, 0.903, -7.233], [-1.542, 0.888, -5.346], [-6.148, -1.776, -5.346], [-7.69, 0.896, -5.341], [-3.078, 3.548, -5.359], [-4.613, 0.884, -5.359], [-7.69, -0.887, -4.728], [-4.611, -0.889, -4.729], [-6.148, 1.776, -4.726], [-1.542, 4.44, -4.726], [-3.079, 1.775, -4.729], [-7.69, -0.888, -2.836], [-4.614, -0.888, -2.836], [-6.152, 1.776, -2.836], [-1.538, 4.44, -2.836], [-3.076, 1.776, -2.836], [-6.152, 0.0, -2.205], [-3.076, 0.0, -2.205], [-4.614, 2.664, -2.205], [0.0, 0.0, -2.205], [-1.538, 2.664, -2.205], [-6.152, 0.0, -0.312], [-3.076, 0.0, -0.312], [-4.614, 2.664, -0.312], [0.0, 0.0, -0.312], [-1.538, 2.664, -0.312], [-7.69, -0.888, 0.312], [-4.614, -0.888, 0.312], [-6.152, 1.776, 0.312], [-1.538, 4.44, 0.312], [-3.076, 1.776, 0.312], [-7.69, -0.888, 2.199], [-4.614, -0.888, 2.199], [-6.152, 1.776, 2.199], [-1.538, 4.44, 2.199], [-3.076, 1.776, 2.199], [-1.538, 0.888, 2.83], [-6.152, -1.776, 2.83], [-7.69, 0.888, 2.83], [-3.076, 3.552, 2.83], [-4.614, 0.888, 2.83], [-1.532, 0.885, 4.73], [-6.15, -1.776, 4.732], [-7.687, 0.884, 4.729], [-3.071, 3.552, 4.732], [-4.611, 0.889, 4.73], [-7.687, -0.891, 5.359], [-4.611, -0.886, 5.349], [-6.153, 1.774, 5.35], [-1.529, 4.437, 5.355], [-3.068, 1.774, 5.348], [-6.154, 1.771, 7.241], [-4.609, -0.887, 7.246], [0.005, 1.771, 7.259], [-3.064, 1.771, 7.244], [-1.519, 4.435, 7.255], [-4.618, 2.652, 7.84], [-6.156, 0.003, 7.886], [-3.054, -0.011, 7.859], [-1.523, 2.665, 7.889], [-7.674, 2.663, 7.914], [-4.609, 2.649, 9.723], [-6.15, -0.008, 9.792], [-3.048, -0.012, 9.774], [-7.659, 2.655, 9.818], [-1.529, 2.665, 9.811], [-4.604, -0.91, 10.252], [-3.083, 1.771, 10.253], [-6.11, 1.757, 10.524], [-7.689, -0.888, 10.528], [-1.491, 4.454, 10.532], [-4.554, -1.127, 11.782], [-3.235, 1.751, 11.819], [-7.288, 2.929, 13.041], [-1.918, 2.985, 13.084], [-4.712, 0.49, 13.133], [-5.929, -0.983, 14.204], [-3.344, 4.358, 14.164], [-5.948, 1.742, 14.307], [-0.79, 4.337, 14.312], [-3.342, 1.725, 14.241], [-0.76, 1.664, 14.29], [-4.622, 3.05, 15.542], [-2.085, 0.362, 15.563], [-7.182, 0.355, 15.595], [-0.783, 4.363, 16.8], [-5.899, -0.978, 16.809], [-3.352, 1.708, 16.802], [-3.348, 4.36, 16.819], [-0.787, 1.681, 16.815], [-5.899, 1.712, 16.821], [-4.624, 0.373, 18.073], [-2.065, 3.025, 18.052], [-7.184, 3.021, 18.056], [-0.785, 1.683, 19.31], [-5.9, 1.722, 19.317], [-3.344, 4.346, 19.308], [-3.344, 1.719, 19.326], [-0.777, 4.349, 19.322], [-5.899, -0.984, 19.324]]}}], "notes_on_the_results": {"notes": ["the search could add or remove atoms at the chemical potentials given, as if from a reservoir, and the interface energy includes what that gained; had the two crystals been their only source, with pure elements left over, the same cells would give 2.09 J/m², or less if those elements reacted in turn"]}, "run_times": ["structure search with the learned potential PET-MAD, 2 runs (109 to 131 atoms): 437 to 878 s each on 16 vCPUs (AMD EPYC, Intel Xeon).", "r²SCAN relaxation in our DFT code (131 atoms): 83 s on 16 vCPUs (AMD EPYC).", "r²SCAN single point in our DFT code (131 atoms): 179 s on 16 vCPUs (AMD EPYC)."]}